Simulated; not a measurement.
{"formula": "CaLaMgZn", "space_group": "P4mm", "property": "Bader charges", "method": {"name": "r²SCAN, with Bader's analysis of the density", "program": "our DFT code", "known_error": "In our tests on over 100 crystals, our DFT code's and VASP's mean charges of an element differed by 0.01 e in the median, and by about 0.3 e at most, in perchlorates, where our DFT code's match a calculation with all the electrons."}, "notes": ["A Bader charge is not an oxidation state: in a salt it's usually smaller, and in an alloy it also counts how the atoms share the space.", "Our own script averages the atoms' charges, and gives any maximum of the density on a bond between two like atoms of a non-metal or metalloid to those atoms.", "Electrons between the atoms, as in an electride, count as an atom's unless the density has a maximum there."], "caution": "The crystal's structure or ground state is in some doubt; see the notes after the results.", "structure": {"cell": {"a": 3.708, "c": 8.287}, "sites": [["Ca", "1a", 0, 0, 0], ["La", "1a", 0, 0, 0.4396], ["Mg", "1b", 0.5, 0.5, 0.7277], ["Zn", "1b", 0.5, 0.5, 0.2125]], "relaxed_in": "r²SCAN", "starting_structure": "a calculated one from the Alexandria database"}, "values": {"mean_charges_e": {"Ca": 1.24, "La": 0.9, "Mg": -0.72, "Zn": -1.42}, "mean_basin_volumes_Å3": {"Ca": 16.8, "La": 29.2, "Mg": 35.6, "Zn": 32.4}}, "ground_state": {"method": "r²SCAN", "program": "our DFT code", "energy_above_hull_meV_per_atom": 35, "magnetic_order": "ferromagnetic", "kind_of_order_is_decided_in_this_method": false}, "notes_on_the_results": {"notes": ["The remaining notes are on the crystal's structure and ground state.", "The magnetic order is undecided, since a rougher run with opposed spins, which are slight within the atomic spheres, ended near or below parallel spins and wasn't followed up. DFT often gives a metal weak moments that the real one lacks, so this one's may not be real."]}, "run_times": {"this_property": ["Our DFT code, r²SCAN single point with Bader charges (4 atoms, 1,800 k-points, spin-polarised): 1.7 min on 4 vCPUs (AMD EPYC)."]}}